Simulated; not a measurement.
{"formula": "BaAsS3", "space_group": "P2_1/c", "property": "lattice thermal conductivity", "of": {"temperature_K": 600}, "method": {"name": "the phonons' Boltzmann equation with three-phonon, four-phonon and isotope scattering, and wave-like tunnelling between branches, on forces from r²SCAN+rVV10", "program": "The DFT code, phono3py 4.13 and FourPhonon 1.3, with our own scripts for the force constants", "known_error": "In our test of r²SCAN near 300 K on 7 crystals with such strongly damped phonons, it was typically a factor of 1.4 from the measured value, and mostly too low."}, "notes": ["The crystal is taken as perfectly ordered, and any mixing of its elements on one kind of site, as in a solid solution, would usually lower the conductivity, and greatly if their masses differ widely.", "The conductivity is a mean over directions, for the perfect lattice as it is at 0 K, whether or not that survives to this temperature.", "The force constants were fitted to the forces in 70 randomly displaced supercells, with Born charges found by perturbation theory with r²SCAN.", "The strongest bonds set the cubic forces' share, which says little of a loosely held atom.", "The carriers' medians are weighted by the heat that each mode carries, and that of the free path needn't be the product of the other two. These medians follow whichever modes still carry the heat, so more scattering can raise them.", "Branches are counted from the lowest at each wavevector.", "The phonons' mesh has 315 wavevectors, and a listed mode's share of the heat is that of all its equivalent wavevectors together. The modes nearest Γ also stand for the longer waves that the mesh misses, so their shares, and those of the lowest frequencies, depend on the mesh. The four-phonon rates are sampled at random, so the lifetime and share of a mode that is scattered mostly that way can be far off.", "Tunnelling between branches is in the conductivity, and is left out of the shares of the heat and of the medians.", "An element's sites are numbered in the order in which the structure lists them.", "Wavevectors q are in the reciprocal axes of the conventional cell.", "The remaining notes are on the crystal's structure and ground state.", "The gap in r²SCAN+rVV10 is typically 20 to 30% too narrow, by our tests."], "caution": "Some of these results are doubtful; see the notes after them.", "values": {"conductivity_W_per_m_K": 0.72, "conductivity_by_axis_W_per_m_K": {"a": 0.61, "b": 0.66, "c": 0.88}, "principal_conductivities_W_per_m_K": [0.58, 0.66, 0.9], "isotopically_pure_conductivity_W_per_m_K": 0.72, "conductivity_in_100_nm_grains_W_per_m_K": 0.59, "conductivity_by_axis_within_one_100_nm_grain_W_per_m_K": {"a": 0.51, "b": 0.52, "c": 0.72}, "frequency_below_which_heat_is_carried_in_100_nm_grains_cm-1": {"50%": 29, "90%": 69}, "percent_of_heat_by_the_lowest_three_branches_in_100_nm_grains": 78, "lattice_thermal_diffusivity_mm2_per_s": 0.48, "isochoric_heat_capacity_MJ_per_m3_K": 1.49, "heat_carriers": {"median_free_path_nm": 18, "median_speed_km_per_s": 1.9, "median_lifetime_ps": 8.3, "percent_of_heat_capacity_that_carries_half_the_heat": 0.38}, "frequency_below_which_heat_is_carried_cm-1": {"50%": 26, "90%": 60}, "percent_of_heat_by_frequency_cm-1": {"0 to 10": 3, "10 to 20": 30, "20 to 30": 28, "30 to 40": 17, "40 to 50": 8, "50 to 60": 4, "60 to 70": 3, "70 to 80": 2, "over 80": 5}, "percent_of_heat_by_branch": {"1": 28, "2": 28, "3": 27, "4": 3, "5": 2, "6": 1, "7 to 60": 11}, "modes_that_carry_the_most_heat": [{"branch": 3, "at": "q = (0, 0, 1/5)", "equivalent_wavevectors": 2, "frequency_cm-1": 24, "speed_km_per_s": 3.5, "lifetime_ps": 21, "percent_of_heat": 4.2}, {"branch": 3, "at": "q = (0, 1/7, 0)", "equivalent_wavevectors": 2, "frequency_cm-1": 18, "speed_km_per_s": 2.9, "lifetime_ps": 29, "percent_of_heat": 3.9}, {"branch": 1, "at": "q = (0, 1/7, 0)", "equivalent_wavevectors": 2, "frequency_cm-1": 10, "speed_km_per_s": 1.7, "lifetime_ps": 78, "percent_of_heat": 3.5}, {"branch": 3, "at": "q = (1/9, 0, −1/5)", "equivalent_wavevectors": 2, "frequency_cm-1": 24, "speed_km_per_s": 3.8, "lifetime_ps": 12, "percent_of_heat": 2.7}, {"branch": 3, "at": "q = (0, 1/7, 1/5)", "equivalent_wavevectors": 4, "frequency_cm-1": 34, "speed_km_per_s": 3.3, "lifetime_ps": 8.6, "percent_of_heat": 2.6}, {"branch": 3, "at": "q = (1/9, 1/7, −1/5)", "equivalent_wavevectors": 4, "frequency_cm-1": 32, "speed_km_per_s": 3.5, "lifetime_ps": 7.8, "percent_of_heat": 2.5}, {"branch": 2, "at": "q = (1/9, 1/7, 0)", "equivalent_wavevectors": 4, "frequency_cm-1": 18, "speed_km_per_s": 2.5, "lifetime_ps": 14, "percent_of_heat": 2.4}, {"branch": 3, "at": "q = (1/9, 1/7, 0)", "equivalent_wavevectors": 4, "frequency_cm-1": 29, "speed_km_per_s": 3.1, "lifetime_ps": 8.7, "percent_of_heat": 2.3}], "heat_capacity_weighted_anharmonic_linewidth_percent_of_frequency": 6.0, "cubic_forces_at_classical_thermal_displacements_percent_of_harmonic": 25, "four_phonon_percent_of_heat_carrying_phonons_scattering": 16, "tunnelling_percent_of_conductivity": 22}, "structure": {"cell": {"a": 6.866, "b": 7.967, "c": 11.944, "beta": 123.69}, "sites": [["Ba", "4e", 0.2004, 0.1068, 0.247], ["As", "4e", 0.1303, 0.6149, 0.0685], ["S", "4e", 0.1118, 0.1971, 0.95], ["S", "4e", 0.2972, 0.6976, 0.9698], ["S", "4e", 0.3517, 0.5114, 0.2665]], "relaxed_in": "r²SCAN+rVV10", "starting_structure": "a calculated one from the Alexandria database"}, "ground_state": {"method": "r²SCAN+rVV10", "program": "dft", "energy_above_hull_meV_per_atom": 5, "magnetic_order": "none"}, "notes_on_the_results": {"notes": ["The direction of the lowest principal value lies 16° from a.", "The conductivity would be 16% higher without four-phonon scattering, and unchanged in the relaxation-time approximation.", "Our own correction for the longest sound waves, which phono3py's mesh samples poorly, gives 15% of the conductivity.", "The grains' walls are taken to scatter every phonon. The conductivity in grains includes 0.16 W/(m K) of tunnelling, which was calculated again with the walls' scattering added to the modes' widths. The values by axis within one grain include tunnelling.", "Tunnelling isn't calculated again for the mean values without four-phonon scattering and with one isotope of each element, but is held at 0.16 W/(m K).", "By the fitted force constants, the lowest optical mode at Γ is 55 cm⁻¹, with 72% of its kinetic energy on Ba and 22% on S; and the lowest mode of the waves that double the cell, at q = (1/2, 0, 0), is 29 cm⁻¹, with 50% of its kinetic energy on Ba, 25% on S (10% on S3) and 24% on As. Under 40 cm⁻¹ the fit can be off by tens of cm⁻¹, and can hide a weak instability. A mode can be low because its atoms are heavy, so these shares needn't show which atom is held most loosely.", "At 600 K its phonons are strongly damped. Heat then also shifts their frequencies, which is left out, and can change the value by a third or more.", "A separate calculation of its harmonic spectrum, by frozen waves, found no imaginary mode at its own wavevectors."]}, "run_times": {"this_property": ["Drawing of randomly displaced supercells: 2 s on 4 vCPUs (AMD EPYC).", "r²SCAN+rVV10 single point, 74 runs: from 9 s (60 atoms, 4 k-points) to 40 s (100 atoms, 9 k-points) on 16 vCPUs (AMD EPYC), summing to 24 min.", "r²SCAN DFPT permittivity and Born charges with their ground state (20 atoms, 36 k-points, further k-points of its own for the field's response): 23 s on 16 vCPUs (AMD EPYC).", "phono3py and FourPhonon, phonon Boltzmann transport with three-phonon scattering and randomly sampled four-phonon processes, after a fit of force constants to given forces (20 atoms, 315 three-phonon q-points): 4.4 min on 16 vCPUs (AMD EPYC).", "Together these used 7.6 vCPU-hours."]}}